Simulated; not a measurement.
{"formula": "NiHfTeO6", "space_group": "P-31c", "property": "band gap and magnetic moments under pressure", "method": {"name": "r²SCAN+U (U = 2.4 eV on Ni), from cells of slightly less and more volume with the shape and atoms relaxed, at 0 K", "program": "dft", "known_error": "In our tests of r²SCAN on nine mostly stiff crystals without moments, the gap's dE/d ln V was on average 1.0 eV from the measured one and its dE/dP 7 meV per GPa, though a soft crystal's error per GPa can be many times that, and those tests say nothing of a magnet's slopes."}, "notes": ["The slopes leave out spin–orbit coupling, which can change them.", "The remaining notes are on the crystal's structure and ground state.", "In our tests on oxides of divalent Mn or Ni, the gap in r²SCAN with a U was mostly too narrow, by up to 1.8 eV.", "r²SCAN+U can choose the wrong magnetic order, or give one to a crystal that really has none."], "structure": {"cell": {"a": 5.247, "c": 8.796}, "sites": [["Ni", "2b", 0, 0, 0], ["Hf", "2c", "1/3", "2/3", 0.25], ["Te", "2d", "2/3", "1/3", 0.25], ["O", "12i", 0.0222, 0.3596, 0.6305]], "relaxed_in": "r²SCAN+U (U = 2.4 eV on Ni)", "starting_structure": "a calculated one from the Alexandria database"}, "values": {"gap_slope_with_pressure_meV_per_GPa": 26.5, "gap_slope_with_log_volume_eV": -3.52, "least_direct_gap_slope_with_log_volume_eV": -3.71, "log_moment_slope_with_log_volume": 0.0, "hydrostatic_bulk_modulus_GPa": 133}, "ground_state": {"method": "r²SCAN+U", "program": "dft", "energy_above_hull_meV_per_atom": 129, "band_gap_eV": 3.14, "band_gap_with_spin_orbit_eV": 3.15, "magnetic_order": "antiferromagnetic"}, "notes_on_the_results": {"notes": ["With 2% less and more volume (steps of 0.02 in ln V), and the shape and atoms relaxed, in the same magnetic order, the pressure changes by +2.80 and −2.51 GPa, which is a bulk modulus of 133 GPa. Each 1% of volume changes a by 0.19% and c by 0.61%.", "The r²SCAN+U gap changes by +70 meV when squeezed and by −71 meV when stretched, so dE/d ln V is −3.52 eV and dE/dP is 26.5 meV per GPa.", "The least direct gap changes by +76 meV when squeezed and by −73 meV when stretched, so its dE/d ln V is −3.71 eV and its dE/dP is 27.9 meV per GPa.", "The integral of the spin density's size, which is 0.22 μB per atom, changes by 0.00% when squeezed and by −0.01% when stretched, so d ln m/d ln V is 0.00."]}, "run_times": {"this_property": ["r²SCAN+U relaxation in a fixed cell, 5 runs (18 atoms, 245 k-points, spin-polarised): from 24 s (1 step) to 40 s (3 steps) on 16 vCPUs (AMD EPYC), summing to 2.6 min.", "r²SCAN+U single point with band energies, 3 runs (18 atoms, 245 k-points, bands at 32 k-points, spin-polarised): 16 to 26 s each on 16 vCPUs (AMD EPYC), summing to 59 s.", "Together these used 57 vCPU-minutes."]}}